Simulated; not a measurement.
{"formula": "LiTaO3", "space_group": "R3c", "property": "a dopant's or impurity's charge states, levels and formation energy", "of": {"defect": "interstitial Pd"}, "series": ["Guests between the atoms in LiTaO3 (R3c)", "Pd between the atoms in different crystals"], "results": {"r²SCAN": {"method": {"name": "r²SCAN supercell at one k-point, searched from several starting structures in PBEsol, corrected for its size, and set against HSE06's band edges, with the energies of the states that are stable or nearly so from a larger supercell of 190 atoms", "program": "VASP 6.6.1 for the supercells and the alignment of the band edges, and our DFT code for the host's permittivities, gap in HSE06 and competing phases, with our own scripts for the search, the relaxations and the size correction", "known_error": "As it's run here, against 10 measured levels of interstitials (all in Si or Ge), this method was 0.08 eV off on average, or 7% of the gap (18% at worst), where guessing mid-gap is 27% off. Any that it didn't find in the gap (2) count as at its edge. That passed our mark. As it's run here, against 33 measured levels of 4d and 5d metals on a site (21 in Si or Ge), this method was 0.18 eV off on average, or 14% of the gap (35% at worst), and mostly too high, where guessing mid-gap is 26% off. Any that it didn't find in the gap (5) count as at its edge. That passed our mark. The tests of the method as it's run here weren't blind: the calculation, and our rules for which values count, were refined after results on those cases had been seen, though nothing was fitted to them. Formation energies were checked only for 8 interstitial 3d metals in Si, and were 0.43 eV (16%) from measured ones on average, and mostly too low.", "formation_energies": "They are VASP's, all lowered by 0.10 eV, which is our DFT code's difference from it on single points at a charge of +2, each with its own elements. That is because VASP's PAW files here are lighter."}, "values": {"host_band_gap_in_HSE06_eV": 5.44, "stable_charges": [4, 3, 2, 1, 0], "further_charges_may_be_stable": true, "transition_levels": [{"charges": "+4/+3", "above_valence_band_eV": 2.42, "below_conduction_band_eV": 3.02}, {"charges": "+3/+2", "above_valence_band_eV": 2.44, "below_conduction_band_eV": 3.0}, {"charges": "+2/+1", "above_valence_band_eV": 3.43, "below_conduction_band_eV": 2.0}, {"charges": "+1/0", "above_valence_band_eV": 3.61, "below_conduction_band_eV": 1.82}], "formation_energy_with_fermi_level_at_valence_band_top_eV": {"+4": -7.82, "+3": -5.41, "+2": -2.96, "+1": 0.47, "0": 4.08}, "formation_energy_with_fermi_level_in_mid_gap_eV": 2.47, "growth_for_these_energies": {"favours_the_defect": "most", "chemical_potentials_from_elements_at_0_K_eV": {"Pd": 0.0}, "in_equilibrium_with": ["elemental Pd"]}, "unpaired_electrons": {"+4": 0, "+3": 1, "+2": 2, "+1": 1, "0": 0}, "capture_of_a_carrier": {"charge_before": 3, "captures": "electron", "zero_phonon_line_eV": 3.0, "relaxation_energy_eV": 1.28, "mean_phonon_energy_meV": 65, "huang_rhys_factor": 19.6, "classical_barrier_to_nonradiative_capture_eV": 0.58, "emission_peak_if_radiative_eV": 1.72, "emission_width_at_300_K_eV": 0.74}}, "bader_charges": {"method": "Bader's partition of r²SCAN's density in our DFT code, on VASP's structures and spins, in units of e. They are usually much smaller than formal charges.", "by_the_cell's_charge": {"+4": {"guest": 1.51, "nearest_neighbours": [{"element": "O", "count": 6, "mean_charge": -1.17, "in_the_perfect_crystal": -1.32}]}, "+3": {"guest": 1.28, "nearest_neighbours": [{"element": "O", "count": 6, "mean_charge": -1.22, "in_the_perfect_crystal": -1.32}]}, "+2": {"guest": 1.05, "nearest_neighbours": [{"element": "O", "count": 6, "mean_charge": -1.27, "in_the_perfect_crystal": -1.32}]}, "+1": {"guest": 0.66, "nearest_neighbours": [{"element": "O", "count": 6, "mean_charge": -1.28, "in_the_perfect_crystal": -1.32}]}, "0": {"guest": 0.25, "nearest_neighbours": [{"element": "O", "count": 3, "mean_charge": -1.26, "in_the_perfect_crystal": -1.32}]}}}, "second_code": {"method": "Our DFT code repeated the stable states in r²SCAN as single points on VASP's structures and spins, with its own PAW files and its own energies of the elements. It then searched each for a lower electronic state, with the spin free and the atoms held. The structures, the band edges, any change in a larger supercell and any hydrogen-like estimate are taken from the first calculation, so those aren't checked.", "levels_above_valence_band": {"(+4/+3)": {"VASP_eV": 2.42, "dft_eV": 2.43, "difference_as_percent_of_the_gap": 0.2}, "(+3/+2)": {"VASP_eV": 2.44, "dft_eV": 2.42, "difference_as_percent_of_the_gap": -0.4}, "(+2/+1)": {"VASP_eV": 3.43, "dft_eV": 3.45, "difference_as_percent_of_the_gap": 0.2}, "(+1/0)": {"VASP_eV": 3.61, "dft_eV": 3.64, "difference_as_percent_of_the_gap": 0.4}}, "formation_energy_from_the_elements_in_mid_gap": {"VASP_eV": 2.57, "dft_eV": 2.47, "difference_as_percent": -3.7}, "search_by_charge": {"+4": "It found no state more than 0.05 eV lower.", "+3": "It found no state more than 0.05 eV lower.", "+2": "It found no state more than 0.05 eV lower.", "+1": "It found no state more than 0.05 eV lower.", "0": "It found no state more than 0.05 eV lower."}}, "g0w0": {"method": "Our DFT code ran G₀W₀ from r²SCAN, without spin–orbit coupling, on the host's own cell, with a k-mesh of 3×3×3, and on the defect's closed shells, with the supercell's 80 sites and one k-point. A closed shell's quasiparticle gives the level with the atoms held, and our own code corrects that for the cell's size, taking its charge as a point. VASP's energy of the relaxation that follows is added where an electron leaves, and subtracted where one arrives. A level that takes several electrons at once is the mean of its steps. These levels weren't converged in the cell's size or checked against measurements, and a d or f level can depend strongly on the functional from which G₀W₀ starts.", "host's_gap_eV": 5.8, "levels": {"(+4/+3)": {"r²SCAN's_level_as_percent_of_HSE06's_gap": 44, "G₀W₀'s_level_above_its_valence_band_eV": 2.38, "as_percent_of_its_gap": 41, "steps": [{"from_charge": 4, "to_charge": 3, "G₀W₀'s_level_with_the_atoms_held_eV": 3.58, "r²SCAN's_relaxation_energy_eV": 1.22, "change_in_a_larger_supercell_eV": 0.01}]}, "(+1/0)": {"r²SCAN's_level_as_percent_of_HSE06's_gap": 66, "G₀W₀'s_level_above_its_valence_band_eV": 3.85, "as_percent_of_its_gap": 66, "steps": [{"from_charge": 0, "to_charge": 1, "G₀W₀'s_level_with_the_atoms_held_eV": 2.73, "r²SCAN's_relaxation_energy_eV": 1.18, "change_in_a_larger_supercell_eV": -0.07}]}}}}, "HSE06": {"method": {"name": "HSE06 supercell at one k-point, with the atoms relaxed from where r²SCAN left them after a search in PBEsol, and corrected for its size, with r²SCAN's changes of energy in a larger supercell of 190 atoms", "program": "Our DFT code, after the semilocal runs in VASP 6.6.1, with our own scripts for the search, the relaxations and the size correction", "known_error": "As it's run here, against 9 measured levels of interstitials (all in Si or Ge), this method was 0.13 eV off on average, or 12% of the gap (28% at worst), where guessing mid-gap is 26% off. Any that it didn't find in the gap (2) count as at its edge. That missed our pass mark, since it lacked over a fifth of the levels. It gave no value for 1 more. As it's run here, against 33 measured levels of 4d and 5d metals on a site (21 in Si or Ge), this method was 0.12 eV off on average, or 10% of the gap (32% at worst), and mostly too high, where guessing mid-gap is 26% off. Any that it didn't find in the gap (6) count as at its edge. That passed our mark. The tests of the method as it's run here weren't blind: the calculation, and our rules for which values count, were refined after results on those cases had been seen, though nothing was fitted to them."}, "values": {"host_band_gap_eV": 5.43, "stable_charges": [4, 3, 2, 1, 0], "further_charges_may_be_stable": true, "transition_levels": [{"charges": "+4/+3", "above_valence_band_eV": 2.29, "below_conduction_band_eV": 3.14}, {"charges": "+3/+2", "above_valence_band_eV": 2.32, "below_conduction_band_eV": 3.11}, {"charges": "+2/+1", "above_valence_band_eV": 3.35, "below_conduction_band_eV": 2.08}, {"charges": "+1/0", "above_valence_band_eV": 3.8, "below_conduction_band_eV": 1.63}], "capture_of_a_carrier": {"charge_before": 3, "captures": "electron", "zero_phonon_line_eV": 3.11, "relaxation_energy_eV": 1.51, "mean_phonon_energy_meV": 70, "huang_rhys_factor": 21.5, "classical_barrier_to_nonradiative_capture_eV": 0.43, "emission_peak_if_radiative_eV": 1.6, "emission_width_at_300_K_eV": 0.82}}}, "DD-RSH-CAM": {"method": {"name": "DD-RSH-CAM supercell at one k-point, with the atoms relaxed from where r²SCAN left them after a search in PBEsol, and corrected for its size, with r²SCAN's changes of energy in a larger supercell of 190 atoms", "program": "Our DFT code, after the semilocal runs in VASP 6.6.1, with our own scripts for the search, the relaxations and the size correction", "known_error": "As it's run here, against 9 measured levels of interstitials (all in Si or Ge), this method was 0.23 eV off on average, or 20% of the gap (54% at worst), and mostly too high, where guessing mid-gap is 26% off. Any that it didn't find in the gap (2) count as at its edge. That missed our pass mark, since it lacked over a fifth of the levels. It gave no value for 1 more. As it's run here, against 31 measured levels of 4d and 5d metals on a site (21 in Si or Ge), this method was 0.17 eV off on average, or 13% of the gap (32% at worst), and mostly too high, where guessing mid-gap is 25% off. Any that it didn't find in the gap (6) count as at its edge. That passed our mark. It gave no value for 2 more. The tests of the method as it's run here weren't blind: the calculation, and our rules for which values count, were refined after results on those cases had been seen, though nothing was fitted to them."}, "values": {"host_band_gap_eV": 6.54, "stable_charges": [4, 2, 1, 0], "further_charges_may_be_stable": true, "transition_levels": [{"charges": "+4/+2", "above_valence_band_eV": 2.69, "below_conduction_band_eV": 3.85}, {"charges": "+2/+1", "above_valence_band_eV": 4.2, "below_conduction_band_eV": 2.34}, {"charges": "+1/0", "above_valence_band_eV": 4.91, "below_conduction_band_eV": 1.63}]}}}, "agreement": "The functionals r²SCAN, HSE06 and DD-RSH-CAM agree that this defect can turn positive (a donor level), but not on its charges: in r²SCAN and HSE06 it is stable at a charge of +4, +3, +2, +1 and 0; in DD-RSH-CAM at +4, +2, +1 and 0. A level counts here however deep it is, and needn't dope the crystal. Further charges may be stable in each. Of the levels that can be compared, (+1/0) differs most: r²SCAN, HSE06 and DD-RSH-CAM put it 66%, 70% and 75% of the way up their gaps, and differ by 9% of the gap. These results aren't independent: the hybrids start from r²SCAN's structures and spins, or from each other's, and try no other charge, and r²SCAN takes HSE06's band edges.", "formation_energy_from_the_elements_in_mid_gap": {"about": "The guest comes from its element at 0 K, and any atom that it replaces returns to its own, so no compound limits their chemical potentials. The Fermi level is in the middle of HSE06's gap, and each method has its own lowest charge there. The elements have r²SCAN's structures and magnetic orders in each method, but for weak moments and moves worth under 0.05 eV, and any change that r²SCAN found in a larger supercell is added in each. Unless it's noted otherwise, the r²SCAN and rev-vdW-DF2 values are VASP's, shifted by our DFT code's difference from it on single points in r²SCAN. The HSE06 value comes from the same code and supercells as its levels, with no dispersion forces. The rev-vdW-DF2 value comes from single points in VASP on r²SCAN's structures and spins, at each charge within 0.5 eV of the lowest in r²SCAN. HSE06's and rev-vdW-DF2's formation energies haven't been checked against measurements. HSE06's value rests on elemental Pd, and a hybrid is poorly suited to a metal with partly filled d bands.", "r²SCAN": {"program": "VASP, shifted towards our DFT code", "charge": 2, "energy_eV": 2.47}, "HSE06": {"program": "our DFT code", "charge": 2, "energy_eV": 2.21, "by_charge_with_fermi_level_at_valence_band_top_eV": {"+4": -7.82, "+3": -5.54, "+2": -3.22, "+1": 0.13, "0": 3.93}}, "rev-vdW-DF2": {"program": "VASP, shifted towards our DFT code", "charge": 2, "energy_eV": 2.88}, "agreement": {"on_the_sign": "they agree", "spread_eV": 0.67, "spread_as_percent_of_the_mean_size": 27}}, "explaining_quantities": {"about": "These are for the first supercell, and the charges that came out stable, except those whose energy is only an estimate. Each functional relaxes from the last one's structure, and stops once it's predicted to gain under 8 meV more (16 in r²SCAN, after its first step), so distances may be a few hundredths of an Å off its own minimum, or still the last one's. One k-point can split bonds that should be equal, by as much as 6% for a soft centre in a narrow gap, and so a splitting of that size doesn't show a real distortion. A guest's move off its site may be false too. Orbitals are Kohn–Sham ones at the supercell's one k-point, which misses the band edges, and count from that functional's own valence-band top with no correction for the cell's charge, so they aren't transition levels. The nearest atoms needn't all be bonded.", "host_band_edges_on_r²SCAN's_structure_with_the_mean_potentials_aligned": {"r²SCAN": {"valence_band_top_eV": 0.0, "conduction_band_bottom_eV": 4.33}, "HSE06": {"valence_band_top_eV": -0.72, "conduction_band_bottom_eV": 4.71}}, "host_static_permittivity_in_r²SCAN_principal_values": [34.2, 39.5, 39.5], "r²SCAN": {"moments_and_shares": "within VASP's atomic spheres", "by_charge": {"+4": {"nearest_atoms_Å": {"O": [1.99, 2.0, 2.01, 2.03, 2.03, 2.05]}, "largest_move_of_a_host_atom_Å": 3.11, "the_cell's_moment_μB": 0, "highest_filled_orbital": {"eV": 0.05, "percent_on_the_guest": 21}, "lowest_empty_orbital": {"eV": 2.48, "percent_on_the_guest": 51}}, "+3": {"nearest_atoms_Å": {"O": [2.04, 2.05, 2.05, 2.06, 2.21, 2.25]}, "largest_move_of_a_host_atom_Å": 3.11, "the_cell's_moment_μB": 1, "moment_on_the_guest_μB": 0.61, "highest_filled_orbital": {"eV": 1.48, "percent_on_the_guest": 51}, "lowest_empty_orbital": {"eV": 2.49, "percent_on_the_guest": 54}}, "+2": {"nearest_atoms_Å": {"O": [2.17, 2.17, 2.19, 2.23, 2.24, 2.26]}, "largest_move_of_a_host_atom_Å": 3.11, "the_cell's_moment_μB": 2, "moment_on_the_guest_μB": 1.33, "highest_filled_orbital": {"eV": 1.46, "percent_on_the_guest": 52}, "lowest_empty_orbital": {"eV": 3.22, "percent_on_the_guest": 67}}, "+1": {"nearest_atoms_Å": {"O": [2.12, 2.22, 2.32, 2.32, 2.33, 2.56]}, "largest_move_of_a_host_atom_Å": 3.11, "the_cell's_moment_μB": 1, "moment_on_the_guest_μB": 0.78, "highest_filled_orbital": {"eV": 2.58, "percent_on_the_guest": 74}, "lowest_empty_orbital": {"eV": 3.58, "percent_on_the_guest": 72}}, "0": {"nearest_atoms_Å": {"O": [2.05, 2.07, 2.47], "Ta": [2.68]}, "largest_move_of_a_host_atom_Å": 3.07, "the_cell's_moment_μB": 0, "highest_filled_orbital": {"eV": 2.56, "percent_on_the_guest": 74}, "lowest_empty_orbital": {"eV": 4.31, "percent_on_the_guest": 1}}}}, "HSE06": {"moments_and_shares": "Hirshfeld's and Voronoi's, in our DFT code", "by_charge": {"+4": {"nearest_atoms_Å": {"O": [1.97, 1.97, 1.98, 2.03, 2.03, 2.04]}, "largest_move_of_a_host_atom_Å": 3.11, "the_cell's_moment_μB": 0, "highest_filled_orbital": {"eV": -0.04, "percent_on_the_guest": 5}, "lowest_empty_orbital": {"eV": 3.77, "percent_on_the_guest": 44}}, "+3": {"nearest_atoms_Å": {"O": [2.01, 2.02, 2.04, 2.05, 2.21, 2.22]}, "largest_move_of_a_host_atom_Å": 3.11, "the_cell's_moment_μB": 1, "moment_on_the_guest_μB": 0.61, "highest_filled_orbital": {"eV": 1.36, "percent_on_the_guest": 39}, "lowest_empty_orbital": {"eV": 3.92, "percent_on_the_guest": 47}}, "+2": {"nearest_atoms_Å": {"O": [2.17, 2.17, 2.18, 2.22, 2.22, 2.23]}, "largest_move_of_a_host_atom_Å": 3.11, "the_cell's_moment_μB": 2, "moment_on_the_guest_μB": 1.36, "highest_filled_orbital": {"eV": 1.32, "percent_on_the_guest": 40}, "lowest_empty_orbital": {"eV": 4.63, "percent_on_the_guest": 60}}, "+1": {"nearest_atoms_Å": {"O": [2.14, 2.22, 2.32, 2.33, 2.35, 2.55]}, "largest_move_of_a_host_atom_Å": 3.1, "the_cell's_moment_μB": 1, "moment_on_the_guest_μB": 0.79, "highest_filled_orbital": {"eV": 2.5, "percent_on_the_guest": 66}, "lowest_empty_orbital": {"eV": 5.22, "percent_on_the_guest": 57}}, "0": {"nearest_atoms_Å": {"O": [2.05, 2.07, 2.5], "Ta": [2.68]}, "largest_move_of_a_host_atom_Å": 3.07, "the_cell's_moment_μB": 0, "highest_filled_orbital": {"eV": 2.77, "percent_on_the_guest": 65}, "lowest_empty_orbital": {"eV": 5.45, "percent_on_the_guest": 1}}}}, "DD-RSH-CAM": {"moments_and_shares": "Hirshfeld's and Voronoi's, in our DFT code", "by_charge": {"+4": {"nearest_atoms_Å": {"O": [1.94, 1.95, 1.95, 2.02, 2.03, 2.03]}, "largest_move_of_a_host_atom_Å": 3.11, "the_cell's_moment_μB": 0, "highest_filled_orbital": {"eV": -0.05, "percent_on_the_guest": 1}, "lowest_empty_orbital": {"eV": 5.13, "percent_on_the_guest": 44}}, "+2": {"nearest_atoms_Å": {"O": [2.17, 2.17, 2.19, 2.21, 2.21, 2.22]}, "largest_move_of_a_host_atom_Å": 3.11, "the_cell's_moment_μB": 2, "moment_on_the_guest_μB": 1.46, "highest_filled_orbital": {"eV": 0.97, "percent_on_the_guest": 32}, "lowest_empty_orbital": {"eV": 6.28, "percent_on_the_guest": 52}}, "+1": {"nearest_atoms_Å": {"O": [2.17, 2.23, 2.32, 2.37, 2.38, 2.57]}, "largest_move_of_a_host_atom_Å": 3.11, "the_cell's_moment_μB": 1, "moment_on_the_guest_μB": 0.84, "highest_filled_orbital": {"eV": 2.47, "percent_on_the_guest": 66}, "lowest_empty_orbital": {"eV": 6.59, "percent_on_the_guest": 2}}, "0": {"nearest_atoms_Å": {"O": [2.07, 2.1, 2.53], "Ta": [2.68]}, "largest_move_of_a_host_atom_Å": 3.08, "the_cell's_moment_μB": 0, "highest_filled_orbital": {"eV": 2.96, "percent_on_the_guest": 65}, "lowest_empty_orbital": {"eV": 6.58, "percent_on_the_guest": 1}}}}}, "structure": {"host": {"relaxed_in": "r²SCAN", "relaxed_by": "our DFT code", "cell": {"a": 5.137, "c": 13.801}, "sites": [["Li", "6a", 0, 0, 0], ["Ta", "6a", 0, 0, 0.2171], ["O", "18b", 0.0471, 0.3436, 0.286]], "starting_structure": "a measured one from the Crystallography Open Database"}, "defect_in_r²SCAN": {"supercell_vectors_Å": [[5.137, -8.898, 0.0], [-5.137, -8.898, 0.0], [-5.137, -2.966, -9.201]], "the_16_nearest_atoms_from_the_guest_by_charge_Å": {"+4": [["O", -0.63, -1.38, 1.3], ["O", 1.51, 0.14, 1.31], ["O", -0.85, 1.3, 1.28], ["O", 0.89, -1.59, -0.89], ["O", -1.82, 0.0, -0.91], ["O", 0.9, 1.61, -0.89], ["Ta", 0.0, 0.0, 2.88], ["Li", -0.02, 3.02, 0.43], ["Ta", -2.71, 1.5, 0.34], ["Ta", 2.67, 1.58, 0.36], ["Ta", 0.04, -3.1, 0.39], ["O", -1.61, 2.71, -0.94], ["O", 3.17, 0.08, -0.93], ["O", -1.52, -2.83, -0.94], ["Ta", 2.61, -1.48, -1.91], ["Ta", -2.56, -1.58, -1.92]], "+3": [["O", 1.52, 0.13, 1.36], ["O", -0.64, -1.4, 1.35], ["O", -1.86, 0.01, -0.87], ["O", 0.93, 1.63, -0.85], ["O", 0.94, -1.79, -0.89], ["O", -0.92, 1.4, 1.5], ["Ta", -0.01, 0.0, 2.9], ["Li", -0.01, 2.99, 0.51], ["Ta", -2.65, 1.5, 0.47], ["Ta", 2.66, 1.53, 0.42], ["Ta", 0.03, -3.11, 0.46], ["O", -1.59, 2.71, -0.85], ["O", 3.17, 0.04, -0.87], ["O", -1.54, -2.85, -0.86], ["Ta", 2.6, -1.52, -1.84], ["Ta", -2.56, -1.58, -1.85]], "+2": [["O", 0.92, -1.78, -0.82], ["O", -2.0, 0.04, -0.83], ["O", 1.03, 1.75, -0.82], ["O", 1.6, 0.16, 1.55], ["O", -0.66, -1.48, 1.54], ["O", -0.9, 1.39, 1.53], ["Ta", 0.0, 0.0, 2.93], ["Li", 0.01, 3.01, 0.57], ["Ta", 2.63, 1.5, 0.54], ["Ta", -2.63, 1.5, 0.53], ["Ta", -0.01, -3.06, 0.57], ["O", -1.58, 2.72, -0.77], ["O", 3.17, 0.04, -0.78], ["O", -1.56, -2.83, -0.77], ["Ta", 2.58, -1.52, -1.76], ["O", 1.63, -0.23, -3.08]], "+1": [["O", -1.97, 0.07, -0.77], ["O", 1.13, 1.77, -0.72], ["O", -0.6, -1.49, 1.68], ["O", 1.66, 0.16, 1.61], ["O", 1.09, -1.92, -0.73], ["O", -0.86, 1.54, 1.86], ["Ta", -2.42, 1.47, 0.66], ["Ta", 0.09, 0.04, 2.98], ["Li", 0.12, 3.0, 0.7], ["Ta", 0.09, -3.01, 0.68], ["Ta", 2.71, 1.48, 0.63], ["O", -1.45, 2.74, -0.65], ["O", -1.46, -2.83, -0.67], ["O", 3.28, 0.03, -0.67], ["Ta", -2.47, -1.57, -1.69], ["O", -0.9, -1.35, -2.99]], "0": [["O", -1.94, 0.59, -0.28], ["O", 1.4, -1.52, -0.12], ["O", 1.32, 2.09, -0.14], ["Ta", -2.15, -1.18, -1.09], ["O", -0.4, -1.2, 2.41], ["Ta", 0.25, -2.53, 1.2], ["O", -0.68, -1.05, -2.53], ["O", 1.88, 0.5, 2.2], ["O", -1.3, -2.63, -0.15], ["O", -0.6, 1.78, 2.27], ["O", -0.36, 1.85, -2.47], ["O", 1.98, 0.12, -2.46], ["Ta", -2.24, 1.87, 1.21], ["Li", 0.36, -2.68, -1.81], ["O", -1.25, 3.13, -0.09], ["Ta", 2.96, -1.15, -1.16]]}}}, "notes": {"on all the methods": ["Charges from +4 to 0 were calculated, in a supercell of 80 atoms whose images lie 10.3 Å apart. There, at one mean-value k-point, away from Γ, VASP relaxed 155 defect structures with PBEsol, and then, with r²SCAN, the best at each charge that the defect held. A relaxation stops, often at its first step in the second functional, once it is predicted to gain under 4 meV more in the first or 8 meV in the second (16 after its first step), and that gain is counted. One that runs out of steps may have up to 50 meV left. The size correction (after Kumagai and Oba) uses a static permittivity of 34 to 39 by axis. Of the structures in PBEsol, 112 began from random places, at charges of +4, +3, +2, +1 and 0. An earlier best structure at each such charge was also relaxed further in PBEsol, towards a tolerance of 0.2 meV. Where PBEsol left other forms near the best there, the lowest few were relaxed in r²SCAN too. Last, six in PBEsol began from the best structure of a nearby charge. That stage, with its finds carried to nearby charges, lowered the first supercell's own state by 0.18 eV at +4, 0.38 eV at +3, 0.57 eV at +2, 0.66 eV at +1 and 0.30 eV at 0.", "No charge more positive than +4 was calculated, though it may reach one, so a level may be missing, and the formation energy too high.", "Only its likeliest places and some random ones were calculated, so a lower one may have been missed.", "A guest that takes a host atom's site, and leaves that atom between the others, can count as this defect too, but the search often misses such forms. The values aren't compared with those of the two as separate defects, which may cost less.", "Only the nearest neighbours are listed, so longer bonds may be left out.", "Every value leaves out spin–orbit coupling, which in r²SCAN narrows the host's gap by 0.12 eV (3%).", "The host was relaxed with its symmetry kept. On a coarser k-mesh that both codes took, VASP's gap with the supercell's PAW files differs from our DFT code's in HSE06 by −0.098 eV (−1.8%), and in DD-RSH-CAM by −0.198 eV (−3.0%). The conduction-band bottom is set by our DFT code's gap, so depths below it from VASP's cells would change by as much against VASP's own.", "DD-RSH-CAM's share of exact exchange comes from the electronic permittivity in r²SCAN, and wasn't made self-consistent. Fitted to the screening in the random-phase approximation on r²SCAN's bands, its inverse range is 1.42 Å⁻¹.", "The search can still miss a lower structure. In 91 settled defects of a random sample, twelve further random starting structures at each charge that they held lowered the least energy at some Fermi level by over 0.1 eV in 11, in r²SCAN's first supercell. The median of those falls was 0.4 eV (17% of the gap), and the largest 1.9 eV. Counting unstable charges too, 27 of 424 states fell by over 0.1 eV. This record's search had one more round than was tested there, and how often that still misses a structure wasn't measured.", "At a charge of +4, +3 and 0, the search's last stage replaced its earlier state, for a gain of under 0.5 eV. That earlier state could still be the lower in a larger supercell or a hybrid.", "To scale any error here, 0.1 eV is 1.8% of this crystal's gap in HSE06. The tests and other runs of ours that the methods' notes cite mostly used earlier builds of the programs."], "on r²SCAN": ["Aligned by the mean electrostatic potential, HSE06's valence-band top lies 0.72 eV below r²SCAN's, and its conduction-band bottom 0.38 eV above r²SCAN's, whose gap is 4.33 eV with the supercell's settings. Unless it is said below, a deep level stays put while those edges move, so its depth changes by that edge's shift.", "With r²SCAN, VASP also relaxed the states that are stable or nearly so in a larger supercell, of 190 atoms whose images lie 13.7 Å apart, and corrected them likewise. That changed their energies by +0.02 eV at +4, +0.03 eV at +3, +0.03 eV at +2, −0.05 eV at +1 and −0.12 eV at 0. The results include those changes, while the structures and the relaxation that follows a capture are the first cell's. Any other charge takes the change of the nearest one that was repeated. Counting from the valence-band top, the first cell alone gave (+4/+3) at 2.41 eV; (+3/+2) at 2.44 eV; (+2/+1) at 3.51 eV; (+1/0) at 3.68 eV.", "At a charge of +2, with two unpaired electrons and 68% of the atoms' spin on one Pd, it has 6 O at 2.17 to 2.26 Å, and one Li atom has moved 3.1 Å away from it. At a charge of +1, with one unpaired electron and 74% of the atoms' spin on one Pd, it has 6 O at 2.12 to 2.56 Å, and one Li atom has moved 3.1 Å away from it. At a charge of +3, with one unpaired electron and 62% of the atoms' spin on one Pd, it has 6 O at 2.04 to 2.25 Å, and one Li atom has moved 3.1 Å away from it. At a charge of +4, it has 6 O at 1.99 to 2.05 Å, and one Li atom has moved 3.1 Å away from it. At a charge of 0, it has 3 O at 2.05 to 2.47 Å, and one Li atom has moved 3.1 Å away from it.", "At a charge of +3 the defect can capture an electron from the conduction-band bottom, which frees 3.00 eV. The atoms then move, by 2.3 amu^½ Å in mass-weighted distance, and give 1.28 eV to phonons, so the emission peaks at 1.72 eV. Of that relaxation, 0.36 eV is the correction for the cell's size, mostly for the ions' polarisation beyond it. The motion and its forces are only those within the cell. By the forces that set off that motion, the phonons' mean energy is 65 meV, and so the Huang–Rhys factor is 20. That makes the band 0.68 eV wide at half its height in the cold, and 0.74 eV at 300 K. The two states' parabolas cross 0.58 eV up, which is the classical barrier to capture without light. Any error in HSE06's gap passes into these energies. Stiff modes rule the phonons' mean energy, so the Huang–Rhys factor is a lower bound. This isn't the light of a transition within Pd's own d or f shells, which wasn't calculated. In our tests of an earlier version of this method in GaN, emission peaks were 0.15 to 0.9 eV too low, or 4 to 26% of its gap.", "Where Pd has a partly filled d or f shell, its levels are less sure, since r²SCAN misplaces such a shell. No run was made at a negative charge, since the search stops where PBEsol shows no level of the defect's own for more electrons, so such a state isn't ruled out.", "With the Fermi level less than 1.96 eV above the valence-band top its energy is below zero, so it would form until it had pushed the Fermi level back.", "The size correction reaches 1.6 eV in the first supercell, so the energy at a charge of +4 is less sure. The charges +3 and +1 are stable by 0.09 eV at most, which is within this method's error, so they may not all be stable. In such a compound of Ta, HSE06's gap may be too wide as well as too narrow, and the levels' depths err with it. The edges' error also passes into the formation energies of charged states, and of those with a shallow or localised carrier.", "The chemical potentials rest on energies at 0 K in r²SCAN, by our DFT code, of the elements, the host and any competing phases, each relaxed within its symmetry and searched for lower magnetic states in small cells. Those phases were picked from lists of known and predicted crystals by earlier calculations and learned potentials' estimates, so one may have been missed. Unmeasured cells that seem to be only the host with a little of the guest weren't counted.", "At a charge of +4, +3, +2, +1 and 0 it has in effect taken one Li's site in the first supercell, so the atom without a site is the host's."], "on HSE06": ["Our DFT code then relaxed the perfect cell and five of the defect's structures in HSE06, on the same lattice. The perfect cell's atoms moved by up to 0.02 Å, which gained 0.08 eV, and the defect's structures were given the same moves beforehand. The valence-band top and the gap of 5.43 eV are HSE06's by our DFT code for the crystal's own cell, whose atoms were relaxed likewise, but on a k-mesh and with its symmetry kept. That narrowed the gap by 0.01 eV.", "At each structure's end our DFT code searched for a lower electronic state, with the net spin free. The atoms were held in that search, so it can miss a state that is lower only once they have moved. For the states that count it found none more than 0.03 eV lower.", "With r²SCAN, VASP also relaxed the states that are stable or nearly so in a larger supercell, of 190 atoms whose images lie 13.7 Å apart, and corrected them likewise. That changed their energies by +0.02 eV at +4, +0.03 eV at +3, +0.03 eV at +2, −0.05 eV at +1 and −0.12 eV at 0. HSE06 wasn't run in that cell, and its energies at those charges are given the same changes. Any other charge takes the change of the nearest one that was repeated.", "As the Fermi level rises through the gap, the defect's charge goes from +4 to +3, then +2, then +1, then 0. (+4/+3) lies 2.29 eV above the valence-band top and 3.14 eV below the conduction-band bottom. (+3/+2) lies 2.32 eV above the valence-band top and 3.11 eV below the conduction-band bottom. (+2/+1) lies 3.35 eV above the valence-band top and 2.08 eV below the conduction-band bottom. (+1/0) lies 3.80 eV above the valence-band top and 1.63 eV below the conduction-band bottom. No negative state was found to be stable in the gap.", "Counting from the valence-band top, the study from r²SCAN's energies, in HSE06's gap of 5.44 eV on r²SCAN's structure, has (+4/+3) at 2.42 eV; (+3/+2) at 2.44 eV; (+2/+1) at 3.43 eV; (+1/0) at 3.61 eV.", "At a charge of +2, with two unpaired electrons and 68% of the atoms' spin on one Pd, it has 6 O at 2.17 to 2.23 Å, and one Li atom has moved 3.1 Å away from it. At a charge of +3, with one unpaired electron and 61% of the atoms' spin on one Pd, it has 6 O at 2.01 to 2.22 Å, and one Li atom has moved 3.1 Å away from it. At a charge of +1, with one unpaired electron and 77% of the atoms' spin on one Pd, it has 6 O at 2.14 to 2.55 Å, and one Li atom has moved 3.1 Å away from it. At a charge of +4, it has 6 O at 1.97 to 2.04 Å, and one Li atom has moved 3.1 Å away from it. At a charge of 0, it has 3 O at 2.05 to 2.50 Å, and one Li atom has moved 3.1 Å away from it.", "The defect's own relaxation in HSE06 gained 0.06 eV at +4, 0.04 eV at +3, 0.02 eV at +2, 0.03 eV at +1 and 0.03 eV at 0.", "At a charge of +3 the defect can capture an electron from the conduction-band bottom, which frees 3.11 eV. The atoms then move, by 2.5 amu^½ Å in mass-weighted distance, and give 1.51 eV to phonons, so the emission peaks at 1.60 eV. Of that relaxation, 0.36 eV is the correction for the cell's size, mostly for the ions' polarisation beyond it. The motion and its forces are only those within the cell. By the forces that set off that motion, the phonons' mean energy is 70 meV, and so the Huang–Rhys factor is 22. That makes the band 0.76 eV wide at half its height in the cold, and 0.82 eV at 300 K. The two states' parabolas cross 0.43 eV up, which is the classical barrier to capture without light. Any error in HSE06's gap passes into these energies. Stiff modes rule the phonons' mean energy, so the Huang–Rhys factor is a lower bound. This isn't the light of a transition within Pd's own d or f shells, which wasn't calculated. This hybrid's light, as it's calculated here, wasn't checked against measurement.", "Where Pd has a partly filled d or f shell, its levels are less sure, since its starting structures and spins come from semilocal functionals, and a hybrid too can misplace such a shell. No run was made at a negative charge, since the search stops where PBEsol shows no level of the defect's own for more electrons, so such a state isn't ruled out.", "The charge +3 is stable by only 0.01 eV, which is within this method's error, so it may not be stable at all. In such a compound of Ta, HSE06's gap may be too wide as well as too narrow, and the levels' depths err with it.", "At a charge of +4, +3, +2, +1 and 0 it has in effect taken one Li's site in the first supercell, so the atom without a site is the host's."], "on DD-RSH-CAM": ["Our DFT code then relaxed the perfect cell and five of the defect's structures in DD-RSH-CAM, on the same lattice. The perfect cell's atoms moved by up to 0.04 Å, which gained 0.30 eV, and the defect's structures were given the same moves beforehand. The valence-band top and the gap of 6.54 eV are DD-RSH-CAM's by our DFT code for the crystal's own cell, whose atoms were relaxed likewise, but on a k-mesh and with its symmetry kept. That narrowed the gap by 0.01 eV. DD-RSH-CAM's share of exact exchange falls from 100% at short range to 22% at long range, which is the inverse of the crystal's electronic permittivity, and is half way between at 0.3 Å. Where a band edge is made of d levels whose shell isn't full, DD-RSH-CAM's gap can be far too wide: by 1 to 3 eV in the monoxides from MnO to NiO (Liu et al., 2020, J. Phys.: Condens. Matter 32, 015502). In our tests it is 0.7 eV too wide in TiO₂, whose shell is empty, and in LiCoO₂, whose cobalt has no moment, it is 6.5 eV where HSE06 gives 4.2.", "At each structure's end our DFT code searched for a lower electronic state, with the net spin free. The atoms were held in that search, so it can miss a state that is lower only once they have moved. For the states that count it found none more than 0.03 eV lower.", "With r²SCAN, VASP also relaxed the states that are stable or nearly so in a larger supercell, of 190 atoms whose images lie 13.7 Å apart, and corrected them likewise. That changed their energies by +0.02 eV at +4, +0.03 eV at +3, +0.03 eV at +2, −0.05 eV at +1 and −0.12 eV at 0. DD-RSH-CAM wasn't run in that cell, and its energies at those charges are given the same changes. Any other charge takes the change of the nearest one that was repeated.", "As the Fermi level rises through the gap, the defect's charge goes from +4 to +2, then +1, then 0. (+4/+2) lies 2.69 eV above the valence-band top and 3.85 eV below the conduction-band bottom. It takes more than one electron at once, but there the charge +3 lies 0.06 eV higher, so near that a negative U isn't shown. (+2/+1) lies 4.20 eV above the valence-band top and 2.34 eV below the conduction-band bottom. (+1/0) lies 4.91 eV above the valence-band top and 1.63 eV below the conduction-band bottom. No negative state was found to be stable in the gap.", "Counting from the valence-band top, the study from r²SCAN's energies, in HSE06's gap of 5.4 eV, has (+4/+3) at 2.42 eV; (+3/+2) at 2.44 eV; (+2/+1) at 3.43 eV; (+1/0) at 3.61 eV. That puts (+4/+3) 3.02 eV, (+3/+2) 3.00 eV, (+2/+1) 2.00 eV and (+1/0) 1.82 eV below HSE06's conduction-band bottom.", "At a charge of +2, with two unpaired electrons and 72% of the atoms' spin on one Pd, it has 6 O at 2.17 to 2.22 Å, and one Li atom has moved 3.1 Å away from it. At a charge of +1, with one unpaired electron and 81% of the atoms' spin on one Pd, it has 6 O at 2.17 to 2.57 Å, and one Li atom has moved 3.1 Å away from it. At a charge of +4, it has 6 O at 1.94 to 2.03 Å, and one Li atom has moved 3.1 Å away from it. At a charge of 0, it has 3 O at 2.07 to 2.53 Å, and one Li atom has moved 3.1 Å away from it.", "The defect's own relaxation in DD-RSH-CAM gained 0.17 eV at +4, 0.10 eV at +3, 0.04 eV at +2, 0.08 eV at +1 and 0.06 eV at 0.", "The following capture's numbers are only for information, and aren't settled, since one of its two states isn't counted as stable. At a charge of +4 the defect can capture an electron from the conduction-band bottom, which frees 3.79 eV. The atoms then move, by 2.6 amu^½ Å in mass-weighted distance, and give 1.49 eV to phonons, so the emission peaks at 2.30 eV. Of that relaxation, 0.36 eV is the correction for the cell's size, mostly for the ions' polarisation beyond it. The motion and its forces are only those within the cell. By the forces that set off that motion, the phonons' mean energy is 75 meV, and so the Huang–Rhys factor is 20. That makes the band 0.79 eV wide at half its height in the cold, and 0.83 eV at 300 K. The two states' parabolas cross 0.89 eV up, which is the classical barrier to capture without light. Any error in DD-RSH-CAM's gap passes into these energies. This capture is at the level (+4/+3), 2.76 eV above the valence-band top and 3.79 eV below the conduction-band bottom. That isn't among the levels above, since the state at a charge of +3 misses being stable by 0.06 eV where it comes nearest. In that state, with one unpaired electron and 65% of the atoms' spin on one Pd, it has 6 O at 2.00 to 2.24 Å, and one Li atom has moved 3.1 Å away from it.", "Where Pd has a partly filled d or f shell, its levels are less sure, since its starting structures and spins come from semilocal functionals, and a hybrid too can misplace such a shell. No run was made at a negative charge, since the search stops where PBEsol shows no level of the defect's own for more electrons, so such a state isn't ruled out.", "At a charge of +4, +2, +1 and 0 it has in effect taken one Li's site in the first supercell, so the atom without a site is the host's."]}, "run_times": ["HSE06 single point, with a search for lower states, in our DFT code, 2 runs (80 to 81 atoms): 426 to 482 s each on 8 vCPUs (AMD EPYC).", "HSE06 relaxation, with a search for lower states, in our DFT code, 6 runs (80 to 81 atoms): 239 to 2,415 s each on 8 vCPUs (AMD EPYC, Intel Xeon).", "HSE06 band edges of the host in our DFT code (10 atoms): 16 s on 16 vCPUs (AMD EPYC).", "HSE06 relaxation of the host's own cell in our DFT code (10 atoms): 72 s on 8 vCPUs (Intel Xeon).", "HSE06 band edges of the host in our DFT code (10 atoms): 183 s on 8 vCPUs (Intel Xeon).", "DD-RSH-CAM single point, with a search for lower states, in our DFT code, 2 runs (80 to 81 atoms): 613 to 3,551 s each on 8 vCPUs (AMD EPYC, Intel Xeon).", "DD-RSH-CAM relaxation, with a search for lower states, in our DFT code, 6 runs (80 to 81 atoms): 610 to 5,287 s each on 8 vCPUs (AMD EPYC, Intel Xeon).", "DD-RSH-CAM band edges of the host in our DFT code (10 atoms): 32 s on 16 vCPUs (AMD EPYC).", "DD-RSH-CAM relaxation of the host's own cell in our DFT code (10 atoms): 115 s on 8 vCPUs (AMD EPYC).", "DD-RSH-CAM band edges of the host in our DFT code (10 atoms): 120 s on 8 vCPUs (AMD EPYC).", "HSE06 single point of a reference in our DFT code (1 atoms): 21 s on 8 vCPUs (AMD EPYC).", "r²SCAN single point, with a search for lower states, in our DFT code, 6 runs (80 to 81 atoms): 51 to 238 s each on 8 vCPUs (AMD EPYC, Intel Xeon).", "r²SCAN single point of a reference in our DFT code (1 atoms): 3 s on 8 vCPUs (AMD EPYC).", "G₀W₀ of the host in our DFT code (10 atoms): 7 s on 16 vCPUs (AMD EPYC).", "G₀W₀ of a doped supercell in our DFT code, 2 runs (81 atoms): 53 to 72 s each on 16 vCPUs (AMD EPYC)."]}